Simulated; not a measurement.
{"formula": "AgInO2", "space_group": "P6_3/mmc", "property": "Seebeck coefficient against doping and temperature", "of": {"carriers": "electrons"}, "method": {"name": "Boltzmann equation at a constant relaxation time, on HSE06's bands with spin–orbit coupling, as our own script fitted them to its levels and r²SCAN's", "program": "The DFT code and BoltzTraP2 26.3.1", "known_error": "In our tests on 16 doped crystals with gaps under 1 eV in r²SCAN, it missed 66 measured coefficients by 20 μV/K in the median, and nine in ten by under 70. Our checks add no k-points between the lines that a note describes, so a value can occasionally be off by several times what they show, above all where many bands cross near an edge, as in a supercell."}, "notes": ["Each mass is that of one parabolic band with as many electrons and the same conductivity or Seebeck coefficient.", "The values without an axis are for grains of all orientations side by side.", "While one sign of carrier conducts, the coefficient depends on how the relaxation time changes with energy, and not on its length. The second set of values has scattering in proportion to the density of states, which in doped crystals missed measurements by more, nearly always falling short, and sometimes had the wrong sign.", "The highest power factor is sought among the dopings of 10¹⁷ to 10²¹ per cm³ that give the coefficient the carriers' own sign, and leave the Fermi level within 0.5 eV of the gap.", "Doping only moves the Fermi level in the static crystal's bands, which is crude at 10²¹ per cm³. Phonon drag and polarons are left out, and whether the crystal can be so doped or so heated isn't calculated.", "The remaining notes are on the crystal's structure and ground state.", "r²SCAN puts Cu's and Ag's filled d levels too high, so such a compound's gap is typically 0.8 to 1.5 eV too narrow, and can close."], "caution": "Some of these results are doubtful; see the notes after them.", "values": {"net_doping_per_cm3": [1e+18, 1e+19, 1e+20, 1e+21], "seebeck_coefficient_microvolt_per_K": {"300 K": [-351, -166, -48, null], "600 K": [-442, -249, -91, null], "900 K": [-496, -301, -127, null]}, "seebeck_coefficient_with_scattering_by_density_of_states_microvolt_per_K": {"300 K": [-306, -127, -29, null], "600 K": [-393, -203, -58, null], "900 K": [-445, -251, -87, null]}, "seebeck_coefficient_by_axis_microvolt_per_K": {"a": {"300 K": [-351, -167, -47, null], "600 K": [-441, -248, -90, null], "900 K": [-495, -300, -126, null]}, "c": {"300 K": [-351, -166, -49, null], "600 K": [-442, -250, -92, null], "900 K": [-498, -302, -129, null]}}, "conductivity_over_relaxation_time_1e18_per_ohm_m_s": {"300 K": [0.085, 0.84, 7.8, null], "600 K": [0.082, 0.81, 7.7, null], "900 K": [0.079, 0.79, 7.5, null]}, "conductivity_over_relaxation_time_by_axis_1e18_per_ohm_m_s": {"a": {"300 K": [0.075, 0.74, 6.8, null], "600 K": [0.073, 0.72, 6.8, null], "900 K": [0.07, 0.7, 6.6, null]}, "c": {"300 K": [0.1, 1.0, 9.7, null], "600 K": [0.1, 1.0, 9.6, null], "900 K": [0.098, 0.97, 9.4, null]}}, "undoped_seebeck_coefficient_microvolt_per_K": {"900 K": -554}, "undoped_seebeck_coefficient_with_scattering_by_density_of_states_microvolt_per_K": {"900 K": -862}, "undoped_seebeck_coefficient_by_axis_microvolt_per_K": {"a": {"900 K": -464}, "c": {"900 K": -699}}, "undoped_conductivity_over_relaxation_time_1e18_per_ohm_m_s": {"900 K": 0.00068}, "undoped_conductivity_over_relaxation_time_by_axis_1e18_per_ohm_m_s": {"a": {"900 K": 0.00063}, "c": {"900 K": 0.00078}}, "undoped_carriers_of_each_sign_per_cm3": {"900 K": 7200000000000000.0}, "fermi_level_above_the_conduction_band_bottom_eV": {"300 K": [-0.04, 0.04, 0.22, null], "600 K": [-0.14, 0.0, 0.21, null], "900 K": [-0.25, -0.06, 0.2, null]}, "conductivity_mass_in_electron_masses": {"300 K": [0.33, 0.34, 0.36, null], "600 K": [0.34, 0.35, 0.37, null], "900 K": [0.35, 0.36, 0.37, null]}, "seebeck_mass_in_electron_masses": {"300 K": [0.33, 0.33, 0.35, null], "600 K": [0.33, 0.34, 0.35, null], "900 K": [0.34, 0.34, 0.35, null]}, "highest_power_factor_over_relaxation_time_1e10_W_per_m_K2_s": {"300 K": 2.4, "600 K": 6.7, "900 K": 12}, "doping_at_that_power_factor_per_cm3": {"300 K": 2e+19, "600 K": 5e+19, "900 K": 9e+19}, "seebeck_coefficient_at_that_power_factor_microvolt_per_K": {"300 K": -132, "600 K": -130, "900 K": -132}, "gap_of_these_bands_eV": 1.64}, "structure": {"cell": {"a": 3.284, "c": 12.636}, "sites": [["Ag", "2c", "1/3", "2/3", 0.25], ["In", "2a", 0, 0, 0], ["O", "4f", "1/3", "2/3", 0.0851]], "relaxed_in": "r²SCAN", "starting_structure": "a calculated one from the Open Quantum Materials Database"}, "ground_state": {"method": "r²SCAN", "program": "dft", "energy_above_hull_meV_per_atom": 0, "magnetic_order": "none"}, "notes_on_the_results": {"notes": ["The bands are r²SCAN's, corrected by a fit to HSE06's own levels at 41 k-points. Near the edges the fit misses a point that is left out of it by about 1 meV, on average.", "The bands have a gap of 1.64 eV, against a gap of 0.74 eV in r²SCAN with spin–orbit coupling.", "The sums count the calculated bands' states within 1.2 eV of the band edges, with BoltzTraP2's limit on the Fermi function's argument (fd._FD_XMAX) set to 60. For the second set, our script finds the mean squared velocity at each energy in bins of 0.005 meV, on up to eight randomly shifted k-meshes.", "BoltzTraP2 interpolated the bands from 444 k-points that symmetry leaves distinct, and misses further points near the edges by about 1 meV. The crystal's lattice planes lie up to 12.6 Å apart, so each k-point near a band edge was put on a line of 12 across the zone, at right angles to those planes. As a check, the sums were repeated with lines of half as many, and with a Fourier series that is smoother from one line to the next, each time with other random shifts. That changes the given tables of Seebeck coefficients and conductivities by 4% or less, with a coefficient's size taken as at least 86 μV/K and at most 500.", "The undoped values hang on the gap, and the coefficient above all on the assumption that electrons and holes have the same relaxation time. At 900 K they hold only for a perfect crystal, since a real one's defects can outnumber so few carriers. At 300 and 600 K so few carriers cross the gap that they aren't given.", "A null Seebeck coefficient at one doping is where the Fermi level would lie over 0.5 eV beyond the gap, which wasn't calculated."]}, "run_times": {"this_property": ["r²SCAN+SOC single point with band energies, 3 runs (8 atoms, 243 k-points): from 8 s (bands at 32 k-points) to 16 s (bands at 119 k-points) on 16 vCPUs (AMD EPYC), summing to 37 s.", "r²SCAN+SOC single point with band energies, 2 runs (8 atoms, 243 k-points): 14 s (bands at 12 k-points) and 17 s (bands at 10 k-points) on 4 vCPUs (AMD EPYC).", "Gaussian-process model of a hybrid's correction to the bands, 3 runs: 2 s each on 4 vCPUs (AMD EPYC), summing to 6 s.", "HSE06+SOC single point with band energies, 2 runs (8 atoms, 50 k-points, light settings): 50 s (bands at 18 k-points) and 58 s (bands at 13 k-points) on 16 vCPUs (AMD EPYC).", "r²SCAN+SOC single point with band energies, 2 runs (8 atoms, 243 k-points): 14 s (bands at 112 k-points) and 26 s (bands at 113 k-points) on 16 vCPUs (Intel Xeon).", "BoltzTraP2, band interpolation and Boltzmann transport, 3 runs (8 atoms, 6 bands): from 11 s (390 irreducible k-points) to 12 s (444 irreducible k-points) on 4 vCPUs (AMD EPYC), summing to 35 s.", "Together these used 54 vCPU-minutes."]}}